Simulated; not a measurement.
{"formula": "FeIn2TeSe3", "space_group": "P1", "property": "refractive index and optical absorption", "method": {"name": "r²SCAN+rVV10 by independent particles, moved to HSE06's gap, without excitons, local fields, phonons or spin–orbit coupling", "program": "dft", "known_error": "We have no test on magnets, and in our tests on 54 other crystals with direct gaps over 1.2 eV, it missed the refractive index measured below the gap by 3% on average."}, "notes": ["HSE06 can open a false gap in a magnetic chalcogenide, pnictide or intermetallic compound of V, Cr, Fe, Co or Ni that is really a metal, or make a real gap far too wide: in one of our tests three times the measured one.", "The onsets share the error of HSE06's gap. In our tests on 44 magnetic insulators of 3d metals, HSE06 missed the measured gap, mostly an edge of absorption, by 0.7 eV on average, and was usually too wide.", "The remaining notes are on the crystal's structure and ground state.", "Without a U, the gap in r²SCAN+rVV10 of a compound with moments on an open d shell can be several times too narrow.", "r²SCAN+rVV10 can choose the wrong magnetic order, or give one to a crystal that really has none."], "caution": "Some of these results are doubtful; see the notes after them.", "values": {"refractive_index_at_long_wavelengths": 2.63, "electronic_permittivity": 6.93, "refractive_index_at_589_nm": 2.94, "refractive_index_at_589_nm_by_polarisation": {"at 48° from c": 2.85, "at 13° from b": 2.95, "at 13° from a": 3.02}, "birefringence_at_long_wavelengths": 0.065, "birefringence_at_589_nm": 0.17, "abbe_number": null, "onset_of_direct_absorption_at_1_per_μm_eV": 2.0, "onset_above_band_gap_eV": 0.01, "onset_of_direct_absorption_at_10_per_μm_eV": 2.82, "direct_absorption_at_589_nm_per_μm": 3.2, "efficiency_of_an_ideal_solar_cell_0.5_μm_thick_by_direct_absorption_percent": 22.2}, "structure": {"cell": {"a": 5.847, "b": 5.906, "c": 7.069, "alpha": 113.87, "beta": 113.42, "gamma": 90.78}, "sites": [["Fe", "1a", 0, 0, 0], ["In", "1a", 0.5098, 0.477, 0.9864], ["In", "1a", 0.7405, 0.2202, 0.4761], ["Te", "1a", 0.1338, 0.6439, 0.7159], ["Se", "1a", 0.3543, 0.3721, 0.2472], ["Se", "1a", 0.6225, 0.0757, 0.7346], ["Se", "1a", 0.9102, 0.8516, 0.2459]], "relaxed_in": "r²SCAN+rVV10", "starting_structure": "a calculated one from the Open Quantum Materials Database"}, "ground_state": {"method": "r²SCAN+rVV10", "program": "dft", "energy_above_hull_meV_per_atom": 36, "magnetic_order": "antiferromagnetic"}, "notes_on_the_results": {"notes": ["Every transition is moved up by 1.18 eV, which makes the least direct gap 1.99 eV, as in HSE06. That is also its band gap.", "The transition across r²SCAN+rVV10's least direct gap is weak: its Kane energy 2|p|²/m is 0.01 eV, as a mean over polarisations. No transition at that point up to 3.0 eV higher has a mean Kane energy of 1 eV.", "The polarisations' onsets lie close together: their spread, from where one reaches 1 per μm to where all do, is 0.04 eV.", "Up to 9 eV, the mean ε₂, smoothed by 0.1 eV, has peaks of 7.6 at 4.5 eV and 8.9 at 6.6 eV.", "Light of 589 nm lies above the direct gap, so the index there is the real part of a complex one, which we haven't tested and which can change fast with the wavelength. The mean index rises by 0.2299 from 656 to 486 nm, for an Abbe number of 8.5, which doesn't count, since the crystal absorbs at or near those wavelengths.", "Sunlight (AM1.5G) offers 14.9 mA/cm² above the band gap of 1.99 eV, of which a film 500 nm thick on a mirror, with no reflection at its front, absorbs 14.3. With only the radiative loss of a perfect absorber with that gap, a film's efficiency would be 22.2%. That is as uncertain as the absorption near the edge.", "The shift exceeds the gap that it corrects, so the strength of the absorption near the edge is uncertain. Where that absorption is strong, the index is uncertain too, even at long wavelengths. In a magnet one shift for all transitions is crude, and those within an ion's own shell, which colour many such crystals, are missing. If p, d or f levels of Te form a band edge, spin–orbit coupling mixes them, which can brighten a weak or forbidden transition, though not one that parity forbids."]}, "run_times": {"this_property": ["HSE06 single point with band energies (14 atoms, 24 k-points, bands at 5 k-points, spin-polarised): 96 s on 16 vCPUs (AMD EPYC).", "r²SCAN+rVV10 single point with independent-particle optics (14 atoms, 120 k-points, 60-point k-mesh for the optics, 187 bands, k·p interpolation between the k-points, spin-polarised): 2.0 min on 16 vCPUs (AMD EPYC).", "r²SCAN+rVV10 single point with independent-particle optics (14 atoms, 120 k-points, 1 k-point for the optics, 33 empty bands, spin-polarised): 2.5 min on 16 vCPUs (AMD EPYC).", "Together these used 99 vCPU-minutes."]}}